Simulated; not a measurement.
{"property": "capture of carriers at a defect's level", "host": "diamond", "formula": "C", "space_group": "Fd-3m", "defect": "Sn on a site of C next to an interstitial H", "symbol": "Sn_C–H_i", "level": "(+1/0)", "series": ["Capture at the levels of Sn_C–H_i in diamond", "Capture at the (+1/0) level of Sn_C in diamond, alone and with a neighbouring defect", "Capture at the (+1/0) level of H_i in diamond, alone and with a neighbouring defect"], "method": "Every value is calculated by DFT, and not measured, in our plane-wave PAW DFT code. Each is under its method's name: the screened hybrid HSE06; DD-r²SCAN, which is r²SCAN with a share of 1/ε∞ = 0.173 of unscreened exact exchange; the middle-range hybrid HISS; or plain r²SCAN, whose gap is too narrow. The cell has 216 sites, on r²SCAN's lattice, with a shifted 2×2×2 k-mesh and smooth cutoffs centred on 480 eV (HSE06 and HISS) and 510 eV (DD-r²SCAN and r²SCAN). Each charge's start came from a search of many sites, shapes and spins in r²SCAN and HSE06, on an earlier build. HSE06 relaxed those starts. To find two states that a downhill path joins, one charge's structure is then given the other charge and relaxed. Each method relaxed both states at those spins, and followed each along the line through the minima, with closed shells kept unpolarised. Lower electronic states were searched for at both minima's structures, and not at the other points. The points take a looser SCF tolerance than the default, which moved a test's energy by under 0.2 meV. Where the carrier leaves its orbital on the defect, the difference of the two curves is extended as a straight line. Levels have Kumagai and Oba's correction (Phys. Rev. B 89, 195205), and count from that method's own band edges. Cross-sections follow Alkauskas, Yan and Van de Walle (Phys. Rev. B 90, 075202), on each method's anharmonic curves. All take HSE06's electron–phonon coupling with the bands within 26 meV of the edge, uncorrected for the cell's charge, and a point charge's Sommerfeld factor at HSE06's harmonic mean mass. That analysis is by our own code. There is no spin–orbit coupling, dispersion term, vibrational entropy or narrowing of the gap by vibrations.", "lab_check": {"result": "This kind missed most of the marks that were set before it was compared with measurements. Only its levels passed. The figures are HSE06's, mostly for Si, Ge and GaN, and no gate oxide or silicon nitride was checked.", "levels": "Passed in HSE06 and DD-r²SCAN, and missed in the other two. 55 of 57 were found, and missed by 0.13 eV on average (10% of the gap), and by up to 0.67. DD-r²SCAN's missed by 0.13, HISS's by 0.18 and r²SCAN's by 0.28. Differences within a host missed by 0.14 eV, which is 90% of their mean size, though those over 0.2 eV had the right sign in 93% of pairs. The only three in oxides (Ga₂O₃ and ZnO) were all about 0.4 eV too shallow (34 to 71% of their depth). HSE06's gaps of GaN and AlN are 8% too narrow, and the other hybrids' 5 to 16% too wide. Oxides' gaps may be further off.", "relaxation_energies": "Missed. 20 were too large by 0.17 eV on average (53% of the measured mean), as an offset and not a factor, and the other hybrids' were larger still. In GaN about 0.07 eV of that comes from how the measured ones are defined. Changes within a host were good to 28%, and those over 0.1 eV had the right sign in 96% of pairs. Ten phonon energies were 37% too low, largely as they leave out the ions beyond the cell.", "light": "Missed. All 16 energies were too low, by 0.45 eV on average (17%; DD-r²SCAN's missed by 12% and HISS's by 11%) and by up to 1.3 in ZnO, though changes over 0.2 eV within a host all had the right sign. Ten widths in GaN were within 11% on average, but their order was unreliable.", "cross_sections": "Missed badly. 30 of 44 got a value. The 16 that release under three times their relaxation energy were off by a median factor of 10, and by up to 10⁵. The other 14 were off by a median factor of about 6,000, and by up to 10¹⁰ or more, nearly all too low, as were all 7 at attractive centres.", "barriers": "Missed. The cross-sections' own had a value for only 11, which missed by 0.02 eV on average, or as much as their size. Of the 16 classical barriers on the curves, 8 were under 0.1 eV, and the rest were 0.12 to 2.3 eV. So a high barrier or a small cross-section here doesn't show that the real capture is slow."}, "known_error": "A random sample, of 69 levels of 25 defects, was repeated in HSE06 in a cell about twice as large, at one k-point. In gaps over 2 eV the levels moved by 0.3% of the gap on average, the relaxation energies by 1.5% of their mean and the barriers by 5% of theirs. In narrower gaps those were 1.3%, 7% and 27%, the last mostly in a few cases. Cross-sections typically moved under twofold, but at worst by over 10⁵ (in Ge). By the later, fuller set of those repeats, about one in nine distances between the minima, and one in seven Huang–Rhys factors, moved by 10% or more. Searching 26 crossings in all coordinates changed their barriers by about 20% of their mean, and lowered 5 by over 0.1 eV. In a small cell, VASP's HSE06 repeated 172 sums of the two relaxation energies to 0.3% of their mean in the wider gaps, and to 0.5% in the narrower. In one more it ended in another electronic state, and was 55% higher. A barrier that rests on an extended curve is rough. Searching 61 defects again, with three times the random moves, found a lower state at 7 of their 183 stable charges (4%).", "definitions": "Q is the mass-weighted distance along the straight line from the higher charge's minimum (x = 0) to the lower's (x = 1). A charge's relaxation energy is its energy at the other's structure above its own minimum. Its phonon energy is from the cell's curvature along Q about that minimum, and its Huang–Rhys factor counts the phonons in its relaxation. A barrier on the curves is the least classical energy at which the two states meet, with the carrier at its band's edge. Tunnelling or a crossing off the line can make a real activation energy far lower, and a repulsive centre's field adds to it. Marcus's is (released − λ)²/4λ, for the mean relaxation energy λ, where the two are within twofold. A capture is inverted if it releases more than the final charge's relaxation energy. Light's energies are vertical ones, between the level and that band's edge. They're given where they lie in the gap and both charges keep the carrier on the defect, and don't show that it glows. A width is at half height, for a Gaussian. It takes one vibration along the line for all those in the cell, and so is narrower than they would give wherever soft and stiff ones both take part. A cross-section is for direct capture by many phonons alone, into one final structure, and is the coefficient over √(3kT/m), with the density-of-states mass. It leaves out capture through excited or hydrogen-like states, other vibrations, Auger capture and light, so a real one can be far larger. The carrier is taken to be in its band, though many oxides trap holes by themselves. A host's atom between the sites, with an empty site beside it, has sometimes just swung aside by about 1 Å, with its bonds whole. A small v is a vacancy.", "notes_with_values_in_HSE06_unless_they_name_another_method": ["Some of these results are doubtful; see the notes after them."], "band_gap_eV": {"HSE06": 5.3, "DD-r²SCAN": 5.59, "HISS": 6.02, "r²SCAN": 4.36}, "level_above_valence_band_eV": {"HSE06": 2.85, "DD-r²SCAN": 2.78, "HISS": 3.06, "r²SCAN": 2.2}, "distance_between_the_minima_u½Å": {"HSE06": 2.18, "DD-r²SCAN": 2.17, "HISS": 2.17, "r²SCAN": 2.18}, "longest_move_of_an_atom_Å": {"HSE06": 0.78, "DD-r²SCAN": 0.78, "HISS": 0.76, "r²SCAN": 0.81}, "states": [{"charge": 1, "net_spin_μB": 0, "structure_in_HSE06": "One H lies between the sites, with 1 C at 1.03 Å. One Sn lies on a 4-fold site of C, with 7 C at 1.89 to 2.57 Å. Those two atoms are 2.99 Å apart.", "relaxation_energy_eV": {"HSE06": 1.71, "DD-r²SCAN": 1.65, "HISS": 1.75, "r²SCAN": 1.57}, "phonon_energy_meV": {"HSE06": 130, "DD-r²SCAN": 131, "HISS": 133, "r²SCAN": 131}, "Huang_Rhys_factor": {"HSE06": 13.0, "DD-r²SCAN": 13.0, "HISS": 13.0, "r²SCAN": 12.0}}, {"charge": 0, "net_spin_μB": 1, "structure_in_HSE06": "One H lies between the sites, with 1 C at 1.02 Å. One Sn lies on a 4-fold site of C, with 4 C at 1.87 to 1.92 Å and 1 H at 2.40 Å. Those two atoms are 2.40 Å apart. Of the host's other atoms, these have drawn apart: C–C from 1.54 to 2.23 Å.", "relaxation_energy_eV": {"HSE06": 0.66, "DD-r²SCAN": 0.85, "HISS": 0.93, "r²SCAN": 0.72}, "phonon_energy_meV": {"HSE06": 106, "DD-r²SCAN": 109, "HISS": 110, "r²SCAN": 108}, "Huang_Rhys_factor": {"HSE06": 6.2, "DD-r²SCAN": 7.7, "HISS": 8.4, "r²SCAN": 6.7}}], "electron_capture": {"reaction": "Sn_C–H_i(+1) + e⁻ → Sn_C–H_i(0)", "centre": "attractive", "energy_released_eV": {"HSE06": 2.45, "DD-r²SCAN": 2.81, "HISS": 2.96, "r²SCAN": 2.16}, "barrier_on_the_curves_eV": {"HSE06": "not found, as the level stops moving", "DD-r²SCAN": "not found, as the level stops moving", "HISS": "not found, as the level stops moving", "r²SCAN": "not found, as the level stops moving"}, "Marcus's_barrier_eV": {"DD-r²SCAN": 0.48, "HISS": 0.49}, "emitted_light_eV": {"HSE06": 1.79, "DD-r²SCAN": 1.96, "HISS": 2.03, "r²SCAN": 1.44}, "absorbed_light_that_frees_the_carrier_eV": {"HSE06": 4.16, "DD-r²SCAN": 4.46, "HISS": 4.71, "r²SCAN": 3.73}, "no_cross_section": "The curves give none."}, "hole_capture": {"reaction": "Sn_C–H_i(0) + h⁺ → Sn_C–H_i(+1)", "centre": "neutral", "energy_released_eV": {"HSE06": 2.85, "DD-r²SCAN": 2.78, "HISS": 3.06, "r²SCAN": 2.2}, "barrier_on_the_curves_eV": {"HSE06": "not found, as the level stops moving", "DD-r²SCAN": "not found, as the level stops moving", "HISS": "not found, as the level stops moving", "r²SCAN": "not found, as the level stops moving"}, "Marcus's_barrier_eV": {"DD-r²SCAN": 0.47, "HISS": 0.55}, "emitted_light_eV": {"HSE06": 1.14, "DD-r²SCAN": 1.12, "HISS": 1.31, "r²SCAN": 0.63}, "its_width_at_0_K_eV": {"HSE06": 0.26, "DD-r²SCAN": 0.24, "HISS": 0.25, "r²SCAN": 0.22}, "absorbed_light_that_frees_the_carrier_eV": {"HSE06": 3.5, "DD-r²SCAN": 3.62, "HISS": 3.99, "r²SCAN": 2.92}, "no_cross_section": "The curves give none."}, "agreement_between_methods": {"the_level_lies": {"in the gap's upper half": "HSE06, HISS and r²SCAN", "in the gap's lower half": "DD-r²SCAN"}, "the_electron's_capture_is": {"inverted": "HSE06, DD-r²SCAN, HISS and r²SCAN"}, "the_hole's_capture_is": {"inverted": "HSE06, DD-r²SCAN, HISS and r²SCAN"}, "range_of_λ_among_the_hybrids_as_percent_of_its_mean": 12}, "atoms_in_HSE06": {"orbital_that_takes_the_carrier": "By Löwdin's projections at x = 0.43 and one k-point, which can make like atoms differ, it has 45% on C7 (mostly p), 10% on C1 (mostly p), 8% on Sn1 (mostly p) and 6% on H1 (mostly s), and 4% on the half of the atoms that is furthest from the defect.", "bonds_and_near_distances_that_change_most_Å_from_+1_to_0": ["C1–C7 1.552 → 2.232", "C7–Sn1 2.572 → 2.734", "C1–C5 1.552 → 1.439", "C1–C6 1.552 → 1.439", "C1–Sn1 1.954 → 1.866", "C13–C7 1.546 → 1.478"], "columns": "atom | place at x = 0, in Å from the defect's middle | move to x = 1, in Å | moments at x = 0 and 1, in μB", "nearest_atoms": ["H1 | -0.86 0.86 -0.86 | 0.14 -0.75 0.14 | 0.00 0.04", "Sn1 | 0.86 -0.86 0.86 | -0.04 -0.03 -0.04 | 0.00 0.02", "C1 | -0.27 0.27 -0.27 | 0.21 0.24 0.21 | 0.00 0.13", "C2 | 0.04 1.84 -1.84 | -0.02 0.01 0.02 | 0.00 0.00", "C3 | -1.84 1.84 0.04 | 0.02 0.01 -0.02 | 0.00 0.00", "C4 | -1.84 -0.04 -1.84 | 0.00 -0.01 0.00 | 0.00 0.02", "C5 | 0.94 0.95 -0.95 | 0.01 0.11 0.03 | 0.00 0.01", "C6 | -0.96 0.95 0.94 | 0.03 0.11 0.01 | 0.00 0.01", "C7 | -0.96 -0.94 -0.95 | -0.14 -0.22 -0.14 | 0.00 0.46", "C8 | -0.89 2.70 -0.89 | -0.01 0.01 -0.01 | 0.00 0.00", "C9 | -0.89 0.89 -2.70 | 0.00 -0.01 0.03 | 0.00 0.01", "C10 | -2.70 0.89 -0.89 | 0.03 -0.01 0.00 | 0.00 0.01", "C11 | 1.96 -1.96 -0.21 | 0.01 -0.02 0.01 | 0.00 0.00", "C12 | 1.96 0.21 1.96 | -0.01 -0.03 -0.01 | 0.00 0.00", "C13 | -1.81 -1.80 0.01 | -0.02 -0.04 -0.01 | 0.00 0.03"]}, "curves_in_HSE06": {"columns": "x | Q in u½Å | the cell's energy in eV above its own minimum, of Sn_C–H_i(+1) | of Sn_C–H_i(0). Brackets mark a point that the curve leaves out, as one charge's electrons are changing their state there or before it, and a dash one that wasn't obtained.", "points": ["-0.45 | -0.98 | 2.635 | 3.138", "-0.34 | -0.74 | 1.423 | 1.917", "-0.23 | -0.50 | 0.619 | 1.142", "-0.13 | -0.29 | 0.192 | 0.766", "0.00 | 0.00 | 0.000 | 0.657", "0.14 | 0.31 | 0.176 | 0.866", "0.29 | 0.62 | 0.581 | 1.102", "0.43 | 0.93 | 1.014 | 1.094", "0.57 | 1.25 | 1.316 | 0.840", "0.71 | 1.56 | 1.459 | 0.463", "0.86 | 1.87 | 1.545 | 0.133", "1.00 | 2.18 | 1.712 | 0.000", "1.15 | 2.51 | 2.061 | 0.157", "1.30 | 2.83 | 2.556 | 0.580", "1.47 | 3.21 | 3.315 | 1.344", "1.69 | 3.69 | (4.477) | 2.525"]}, "host_crystal": {"primitive_cell_Å": ["0.0000 1.7799 -1.7799", "-1.7799 -1.7799 0.0000", "0.0000 1.7799 1.7799"], "supercell_matrix": [[-3, 0, 3], [-3, 0, -3], [-3, -6, -3]], "nearest_image_Å": 10.7, "means_over_directions_in_r²SCAN": {"optical_permittivity": 5.78, "static_permittivity": 5.78}, "masses_of_one_band_and_valley_in_HSE06": {"electron": {"density_of_states": 0.48, "harmonic_mean": 0.37}, "hole": {"density_of_states": 0.61, "harmonic_mean": 0.33}}}, "notes_on_the_results": {"notes_with_values_in_HSE06_unless_they_name_another_method": ["In the search for starts this pair at 0 lay above its separated parts at every Fermi level, so there it isn't bound, and would last only while they can't move.", "In HSE06, DD-r²SCAN, HISS and r²SCAN the level stops moving along the line before it reaches the conduction band. An excited state, which an extended curve may follow, or other motions could still take it there, so this doesn't show that electrons are captured slowly.", "In HSE06, DD-r²SCAN, HISS and r²SCAN the level stops moving along the line before it reaches the valence band. An excited state, which an extended curve may follow, or other motions could still take it there, so this doesn't show that holes are captured slowly.", "In HSE06, DD-r²SCAN, HISS and r²SCAN the carrier moves to other atoms on the way to the conduction band, and the curves follow it. Its first orbital might still reach the band.", "In HSE06, DD-r²SCAN, HISS and r²SCAN a curve has a hump between the minima, so the straight line is a poor path, and its barriers, phonon energies and cross-sections may be far off."]}, "run_times": ["HSE06 relaxation and search for lower electronic states in our DFT code, 3 runs (217 atoms): 36 to 39 s each on one H100.", "HSE06 in our DFT code: both charges' relaxations, the points of both curves, and the searches for lower electronic states (217 atoms): 251 s on one H100.", "HSE06 relaxation of the perfect supercell, and band edges in the primitive cell, in our DFT code (216 atoms): 11 s on one H200.", "HSE06 electron–phonon couplings with the band edges in our DFT code (217 atoms): 97 s on one H100.", "DD-r²SCAN in our DFT code: both charges' relaxations, the points of both curves, and the searches for lower electronic states (217 atoms): 327 s on one H100.", "DD-r²SCAN relaxation of the perfect supercell, and band edges in the primitive cell, in our DFT code (216 atoms): 16 s on one H200.", "HISS in our DFT code: both charges' relaxations, the points of both curves, and the searches for lower electronic states (217 atoms): 316 s on one H100.", "HISS relaxation of the perfect supercell, and band edges in the primitive cell, in our DFT code (216 atoms): 32 s on one H200.", "r²SCAN in our DFT code: both charges' relaxations, the points of both curves, and the searches for lower electronic states (217 atoms): 1,561 s on 32 vCPUs (AMD EPYC 9755).", "r²SCAN relaxation of the perfect supercell, and band edges in the primitive cell, in our DFT code (216 atoms): 22 s on 32 vCPUs (AMD EPYC)."]}